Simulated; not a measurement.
{"subject": "A step of wet etching: the Ge–O bond of GeH₃–OH, attacked in water by HF with H₃O⁺, with 3 further water molecules", "context": "The molecule can be a dissolved product of etching. The etchant is met in acidified HF. Clusters and etchants are crossed systematically, so this needn't be a workable etch, and one step's rate isn't a film's etch rate.", "cluster_smiles": "[GeH3:1][OH:2]", "etchant_smiles": "[FH:3].[OH3+]", "numbered_atoms": "1 is the centre, 2 leaves it, and 3 or an atom like it attacks. Protons on N, O, S and halogens are free to move, so the names are of the starting forms.", "total_charge": 1, "method": {"search": "A learned potential (OrbMol-v2), with a correction for the solvent that we fitted to DFT, searched at random for the complexes, intermediates and saddles, with protons passing directly or by way of the other molecules. It kept only paths on which the named etchant breaks the named bond, though a water may bind the centre too, and which leave the cluster's other bonds whole. So an attack by another of the molecules, on another bond or on a capping group may be faster. Most of that search ran on a quicker network that we taught to copy the potential, which then refined the lowest. All structures are closed shells, so no path by way of radicals, or of the solid's own electrons and holes, was searched.", "structures_and_vibrations": "B3LYP-D4 in PySCF, in a C-PCM continuum of water with SMD's radii (but at least 2 Å for metals), then converged the lowest candidates, followed each saddle downhill to both its ends by relaxations in short steps, and gave the vibrations, by differences of its forces. Its basis is def2-SVP on H to F, and def2-TZVP on heavier atoms without the main groups' f functions, with diffuse functions on N, chalcogens and halogens. Every structure, vibration and energy here is from DFT or beyond. ", "energies": "Final energies are single points by PySCF, in the def2-TZVPD basis with density fitting, in SMD's continuum of water at 25 °C, with SMD18's radii for Br and I and at least 2 Å for each metal. Elements past Kr have def2's scalar-relativistic core potentials, and there is no other relativity, no spin–orbit coupling and no counterpoise correction. The second continuum is C-PCM, with 1.2 times the van der Waals radii (1.32 Å for H, and at least 2.4 Å for metals) and no surface tensions. The values in a vacuum are on the same structures. There most ions with two or more negative charges don't bind their last electrons, which only the basis holds in. CCSD(T) is a composite estimate of its basis limit in a vacuum, with ωB97M-V's solvation energy added: Hartree–Fock in quadruple zeta, MP2's correlation extrapolated from triple and quadruple zeta (both by PySCF), and Psi4's DLPNO-CCSD(T) less its local MP2 in triple zeta, with its normal cut-offs, but for a tight one on pairs and looser ones on triples. The bases are jun-cc-pV(n+d)Z for H, B to F and Al to Cl, cc-pwCVnZ for the d block, and aug-cc-pwCVnZ less its highest diffuse shell for the heavier p block, with core potentials from Cu on. The d block's outer cores and the heavier p block's d shells are correlated, and other cores are frozen. On 14 small reactions of ours, the local approximation was 0.014 eV (0.6% of their mean size) from canonical CCSD(T) on average, and at most 0.04 eV (3%), and bound every complex a little too weakly.", "charges_and_bond_orders": "Charges, Wiberg's bond orders (both in intrinsic atomic orbitals) and frontier levels are ωB97M-V's in SMD. Atoms are numbered by their lines in that point's own structure, and angles are in degrees.", "free_energies": "A free energy adds to each method's energy the zero-point and thermal terms of a rigid rotor and harmonic oscillator, with Grimme's free-rotor entropy for soft modes, at 1 mol/L. Each state is the lowest arrangement that was found for it, with no symmetry number or entropy of conformers, so values are for one bond. Changes of conformer and of hydrogen bonds, the moves of protons away from an intermediate's centre or within the reactants' and products' complexes, and a metal's uptake of water are all taken to be fast.", "barriers_and_rates": "The barrier is the largest rise in free energy along the path, from the separate reactants, their complex, or any intermediate that is reached before that rise's top. B3LYP-D4, with estimated thermal terms, judges which minima off the path are so reached. But where such a minimum seemed deep enough to raise the barrier, and its way in lay within about 30 kJ/mol of that top, ωB97M-V at 25 °C settles it for all methods. Every method's barrier is along the path that is lowest by ωB97M-V, which needn't be its own lowest. Rates are Eyring's, with no tunnelling or recrossing. The continuum is that of pure water at 25 °C at every temperature, which is a rough stand-in for a hot or concentrated bath, and its own entropy is counted in the energy. Bringing molecules together costs a gas's entropy here, so a barrier from the separate reactants probably grows too fast with temperature, by roughly 15 kJ/mol in 100 K, and these rates give no reliable activation energy."}, "known_errors": "These calculations missed their check against measurements, in every method. On 31 measured rates of molecules in water, ωB97M-V's barriers are 13 kJ/mol (17%) off on average, which is over a hundredfold in rate. It orders 49 of 53 clearly different pairs of molecules' rates rightly, but its differences are about as far off as the measured ones are large. Against 19 etch rates of Si, Ge and their compounds, each taken as one site's barrier, it's 27 kJ/mol (30%) off, and orders only 16 of 21 clear pairs rightly, so it doesn't predict selectivities. Its 22 activation energies are 30 kJ/mol (51%) too low on average. No molecule tested an oxidation, fluoride's attack on Si, or any bond of Si or Ge but Si–O, and nothing tested HfO₂, ZrO₂, a low-k film or any III–V compound but AlN. In our own tests, three new searches in place of the one, with an earlier and less thorough way of following them up, moved 102 barriers by 4 kJ/mol (6%) on average, 13 of them by over 10, and by at most 26. Converging and vibrating the structures again in a triple-zeta basis on every atom moved 21 smaller cases' barriers by 1.2 kJ/mol (1.4%) on average, and by at most 4. The forces leave out the grid's response. Adding it, on a finer grid, moved 34 structures' free energies by 0.3 kJ/mol on average (0.4% of a typical barrier), and by at most 3.", "separate_reactants": {"about": "The zero of every level is the cluster alone at 1 mol/L, and the etchant together with its waters at 1 mol/L, each in the continuum. That leaves out the coming together of HF and H₃O⁺ from a dilute bath, whose free energy is +21 kJ/mol by ωB97M-V at 1 mol/L, from three waters round each.", "cluster": {"centre": "Ge2", "centre's_charge": 0.84, "centre's_neighbours": [{"atoms": "Ge2–O1", "group": "OH, which leaves", "length_ang": 1.828, "bond_order": 0.74, "charge": -0.9, "hydrogen_bonds_accepted": 0}, {"atoms": "Ge2–H4", "group": "H", "length_ang": 1.539, "bond_order": 0.93, "charge": -0.12, "angle_from_the_leaving_atom": 108}, {"atoms": "Ge2–H5", "group": "H", "length_ang": 1.533, "bond_order": 0.95, "charge": -0.1, "angle_from_the_leaving_atom": 103}, {"atoms": "Ge2–H6", "group": "H", "length_ang": 1.539, "bond_order": 0.93, "charge": -0.12, "angle_from_the_leaving_atom": 108}], "highest_filled_eV": -10.679, "lowest_empty_eV": 1.198}, "etchant_with_its_waters": {"molecules": "HF + H₃O⁺ + 3 H₂O", "highest_filled_eV": -12.274, "imaginary_modes_counted_as_real_per_cm": ["30i"]}}, "mechanism": "associative: the centre takes a new group, and the bond breaks afterwards", "lowest_path_found": [{"point": "the reactants' complex", "molecules": "GeH₅O⁺ + HF + 4 H₂O", "free_energy_at_25_C_kJ_per_mol": {"ωB97M-V": 9.9, "PBE0-D3(BJ)": 16.7, "r²SCAN-D4": 17.0, "LC-ωPBE-D3(BJ)": 15.6, "CCSD(T)": 9.4, "ωB97M-V in C-PCM": 6.2}, "energy_without_thermal_terms_by_ωB97M-V_kJ_per_mol": -38.0, "centre": "Ge1", "centre's_charge": 0.81, "centre's_neighbours": [{"atoms": "Ge1–O2", "group": "OH₂, which leaves", "length_ang": 1.945, "bond_order": 0.53, "charge": -0.69, "hydrogen_bonds_accepted": 0}, {"atoms": "Ge1–H8", "group": "H", "length_ang": 1.524, "bond_order": 0.95, "charge": -0.09, "angle_from_the_leaving_atom": 100}, {"atoms": "Ge1–H9", "group": "H", "length_ang": 1.521, "bond_order": 0.96, "charge": -0.08, "angle_from_the_leaving_atom": 97}, {"atoms": "Ge1–H10", "group": "H", "length_ang": 1.524, "bond_order": 0.96, "charge": -0.07, "angle_from_the_leaving_atom": 100}], "imaginary_modes_counted_as_real_per_cm": ["21i"]}, {"point": "saddle 1", "what": "Between the two ends of its descents, Ge1–F3 forms and H12 moves from F3 to O5.", "unstable_mode_per_cm": "150i", "that_mode_mostly_changes": ["O5–H12", "F3–H12", "Ge1–F3"], "free_energy_at_25_C_kJ_per_mol": {"ωB97M-V": 11.1, "PBE0-D3(BJ)": 17.9, "r²SCAN-D4": 15.7, "LC-ωPBE-D3(BJ)": 16.8, "CCSD(T)": 15.6, "ωB97M-V in C-PCM": 8.4}, "energy_without_thermal_terms_by_ωB97M-V_kJ_per_mol": -37.8, "centre": "Ge1", "centre's_charge": 0.81, "centre's_neighbours": [{"atoms": "Ge1–O2", "group": "OH₂, which leaves", "length_ang": 2.018, "bond_order": 0.45, "charge": -0.7, "hydrogen_bonds_accepted": 0}, {"atoms": "Ge1–F3", "group": "F", "length_ang": 2.235, "bond_order": 0.22, "charge": -0.57, "hydrogen_bonds_accepted": 1, "angle_from_the_leaving_atom": 175}, {"atoms": "Ge1–H8", "group": "H", "length_ang": 1.524, "bond_order": 0.95, "charge": -0.09, "angle_from_the_leaving_atom": 95}, {"atoms": "Ge1–H9", "group": "H", "length_ang": 1.522, "bond_order": 0.95, "charge": -0.09, "angle_from_the_leaving_atom": 92}, {"atoms": "Ge1–H10", "group": "H", "length_ang": 1.523, "bond_order": 0.96, "charge": -0.07, "angle_from_the_leaving_atom": 96}], "other_changing_bonds": [{"atoms": "F3–H12", "length_ang": 1.152, "bond_order": 0.4}, {"atoms": "O5–H12", "length_ang": 1.199, "bond_order": 0.43}], "other_imaginary_modes_counted_as_real_per_cm": ["57i", "35i"]}, {"point": "intermediate 1", "what": "an adduct", "molecules": "GeH₅OF + H₃O⁺ + 3 H₂O", "free_energy_at_25_C_kJ_per_mol": {"ωB97M-V": 5.1, "PBE0-D3(BJ)": 10.3, "r²SCAN-D4": 9.6, "LC-ωPBE-D3(BJ)": 10.6, "CCSD(T)": 11.8, "ωB97M-V in C-PCM": 4.3}, "energy_without_thermal_terms_by_ωB97M-V_kJ_per_mol": -53.3, "centre": "Ge1", "centre's_charge": 0.84, "centre's_neighbours": [{"atoms": "Ge1–O2", "group": "OH₂, which leaves", "length_ang": 2.344, "bond_order": 0.23, "charge": -0.73, "hydrogen_bonds_accepted": 0}, {"atoms": "Ge1–F3", "group": "F", "length_ang": 1.904, "bond_order": 0.45, "charge": -0.62, "hydrogen_bonds_accepted": 1, "angle_from_the_leaving_atom": 179}, {"atoms": "Ge1–H8", "group": "H", "length_ang": 1.526, "bond_order": 0.95, "charge": -0.09, "angle_from_the_leaving_atom": 84}, {"atoms": "Ge1–H9", "group": "H", "length_ang": 1.526, "bond_order": 0.94, "charge": -0.1, "angle_from_the_leaving_atom": 85}, {"atoms": "Ge1–H10", "group": "H", "length_ang": 1.526, "bond_order": 0.94, "charge": -0.1, "angle_from_the_leaving_atom": 83}]}, {"point": "saddle 2", "what": "Between the two ends of its descents, Ge1–O2 breaks.", "unstable_mode_per_cm": "44i", "that_mode_mostly_changes": ["Ge1–O2"], "free_energy_at_25_C_kJ_per_mol": {"ωB97M-V": 8.8, "PBE0-D3(BJ)": 13.5, "r²SCAN-D4": 14.0, "LC-ωPBE-D3(BJ)": 14.7, "CCSD(T)": 9.7, "ωB97M-V in C-PCM": 10.9}, "energy_without_thermal_terms_by_ωB97M-V_kJ_per_mol": -48.4, "centre": "Ge1", "centre's_charge": 0.89, "centre's_neighbours": [{"atoms": "Ge1–O2", "group": "OH₂, which leaves", "length_ang": 3.377, "bond_order": 0, "charge": -0.76, "hydrogen_bonds_accepted": 1}, {"atoms": "Ge1–F3", "group": "F", "length_ang": 1.835, "bond_order": 0.55, "charge": -0.58, "hydrogen_bonds_accepted": 1, "angle_from_the_leaving_atom": 146}, {"atoms": "Ge1–H8", "group": "H", "length_ang": 1.527, "bond_order": 0.95, "charge": -0.09, "angle_from_the_leaving_atom": 67}, {"atoms": "Ge1–H9", "group": "H", "length_ang": 1.53, "bond_order": 0.95, "charge": -0.08, "angle_from_the_leaving_atom": 110}, {"atoms": "Ge1–H10", "group": "H", "length_ang": 1.527, "bond_order": 0.95, "charge": -0.09, "angle_from_the_leaving_atom": 60}]}, {"point": "the products' complex", "molecules": "GeH₃F + H₃O⁺ + 4 H₂O", "free_energy_at_25_C_kJ_per_mol": {"ωB97M-V": -0.9, "PBE0-D3(BJ)": 2.9, "r²SCAN-D4": 4.8, "LC-ωPBE-D3(BJ)": 4.0, "CCSD(T)": -1.1, "ωB97M-V in C-PCM": 4.7}, "energy_without_thermal_terms_by_ωB97M-V_kJ_per_mol": -57.0, "centre": "Ge1", "centre's_charge": 0.9, "centre's_neighbours": [{"atoms": "Ge1–O2", "group": "OH₃, which leaves", "length_ang": 4.321, "bond_order": 0, "charge": -0.61, "hydrogen_bonds_accepted": 0}, {"atoms": "Ge1–F3", "group": "F", "length_ang": 1.823, "bond_order": 0.57, "charge": -0.58, "hydrogen_bonds_accepted": 1}, {"atoms": "Ge1–H8", "group": "H", "length_ang": 1.529, "bond_order": 0.95, "charge": -0.09}, {"atoms": "Ge1–H9", "group": "H", "length_ang": 1.53, "bond_order": 0.95, "charge": -0.09}, {"atoms": "Ge1–H10", "group": "H", "length_ang": 1.53, "bond_order": 0.95, "charge": -0.08}], "imaginary_modes_counted_as_real_per_cm": ["30i"]}], "barrier": {"at_25_C_kJ_per_mol": {"ωB97M-V": 11.1, "PBE0-D3(BJ)": 17.9, "r²SCAN-D4": 17.0, "LC-ωPBE-D3(BJ)": 16.8, "CCSD(T)": 15.6, "ωB97M-V in C-PCM": 10.9}, "range_over_the_methods_kJ_per_mol": 7.0, "that_range_as_percent_of_ωB97M-V's_barrier": 63, "by_ωB97M-V_it_runs": "from the separate reactants to saddle 1", "its_parts_by_ωB97M-V_kJ_per_mol": {"energy_in_a_vacuum": -81.4, "the_continuum": 43.6, "zero_point_energy": 7.2, "thermal_enthalpy": 4.3, "minus_T_times_entropy": 37.4}, "the_same_rise_by_the_structures'_B3LYP-D4_kJ_per_mol": 14.1}, "rates": [{"celsius": 25, "barrier_by_ωB97M-V_kJ_per_mol": 11.1, "log10_of_the_rate_per_second_with_1_mol_per_L_of_etchant_with_its_parts_together": {"ωB97M-V": 10.8, "PBE0-D3(BJ)": 9.7, "r²SCAN-D4": 9.8, "LC-ωPBE-D3(BJ)": 9.8, "CCSD(T)": 10.1, "ωB97M-V in C-PCM": 10.9}}, {"celsius": 80, "barrier_by_ωB97M-V_kJ_per_mol": 18.8, "log10_of_the_rate_per_second_with_1_mol_per_L_of_etchant_with_its_parts_together": {"ωB97M-V": 10.1, "PBE0-D3(BJ)": 9.1, "r²SCAN-D4": 9.3, "LC-ωPBE-D3(BJ)": 9.2, "CCSD(T)": 9.4, "ωB97M-V in C-PCM": 10.1}}], "net_reaction": {"about": "That bond's reaction with the neutral reagent, between separate molecules in the continuum with no explicit water, each at 1 mol/L but for water, which is pure. Against eight measured equilibria, ωB97M-V's net reactions are 28 kJ/mol (109%) too favourable for the four in which HF replaces a borate's OH, and 6 (47%) off on average for the rest. Against the NBS tables (Wagman et al., J. Phys. Chem. Ref. Data 11, Suppl. 2, 1982), ωB97M-V in SMD hydrates a lone HF 14 kJ/mol (43%) too weakly, and a water 4 kJ/mol (16%) too strongly, which by itself makes the side with HF too high.", "smiles": "F + [OH][GeH3] >> O + [F][GeH3]", "free_energy_at_25_C_kJ_per_mol": {"ωB97M-V": -31.8, "PBE0-D3(BJ)": -29.4, "r²SCAN-D4": -32.0, "LC-ωPBE-D3(BJ)": -31.5, "CCSD(T)": -27.8, "ωB97M-V in C-PCM": -27.9}, "energy_without_thermal_terms_by_ωB97M-V_kJ_per_mol": -41.0}, "other_saddles_or_held_points": {"about": "These are the structures' own B3LYP-D4 energies, with no thermal terms, above the reactants' complex. None is on the paths above.", "list": [{"between": ["the reactants' complex", "an adduct"], "is_a_saddle": true, "energy_kJ_per_mol": 11.2, "changing_bonds_ang": ["Ge–F 2.68", "O–H 1.17", "O–H 1.25"]}]}, "starts_in_the_search": 9694, "series": ["Ge–OH, with H or SiH₃ on the centre, in which what changes is the number of SiH₃ groups on the centre", "Ge–OH, with H or GeH₃ on the centre, in which what changes is the number of GeH₃ groups on the centre", "GeH₃–OH with each etchant"], "structures_ang": {"the separate cluster": ["O -0.482 -0.169 1.288", "Ge -0.008 0.137 -0.451", "H 0.224 -0.626 1.773", "H 1.264 1.003 -0.460", "H -1.227 0.875 -1.015", "H 0.228 -1.221 -1.135"], "the reactants' complex": ["Ge 1.271 -0.164 0.466", "O 1.259 1.189 -0.931", "F 1.006 -1.881 2.336", "O -1.258 1.584 -1.358", "O -1.396 -2.027 2.189", "O 2.519 0.549 -3.120", "O -2.402 0.115 0.757", "H 0.496 -1.276 -0.231", "H 0.547 0.655 1.524", "H 2.771 -0.368 0.637", "H 1.745 0.929 -1.783", "H -0.018 -1.953 2.309", "H -1.691 1.083 -0.626", "H 0.291 1.416 -1.166", "H -1.546 2.503 -1.244", "H -1.829 -1.989 3.058", "H -1.751 -1.255 1.676", "H 3.482 0.603 -3.008", "H 2.351 -0.369 -3.388", "H -2.551 0.798 1.432", "H -3.295 -0.140 0.472"], "saddle 1": ["Ge 1.238 -0.244 0.503", "O 1.333 1.194 -0.909", "F 0.965 -1.780 2.103", "O -1.245 1.640 -1.257", "O -1.373 -1.960 2.248", "O 2.504 0.431 -3.155", "O -2.446 0.017 0.787", "H 0.412 -1.210 -0.338", "H 0.547 0.688 1.488", "H 2.740 -0.467 0.614", "H 1.774 0.904 -1.765", "H -0.178 -1.880 2.209", "H -1.665 1.093 -0.556", "H 0.384 1.455 -1.127", "H -1.537 2.548 -1.080", "H -1.684 -1.842 3.162", "H -1.779 -1.216 1.708", "H 3.401 0.794 -3.238", "H 2.624 -0.532 -3.193", "H -2.755 0.689 1.418", "H -3.260 -0.323 0.379"], "intermediate 1": ["Ge 1.001 1.401 -0.837", "O 1.397 -0.307 -2.393", "F 0.720 2.780 0.445", "O 0.074 -1.649 1.175", "O 0.009 -2.476 -1.434", "O -1.851 -0.132 1.700", "O -1.015 2.143 2.321", "H 1.615 2.294 -1.912", "H -0.467 1.001 -0.960", "H 1.924 0.554 0.035", "H 1.055 -0.078 -3.272", "H -0.334 2.426 1.659", "H 0.904 -1.121 -2.124", "H 0.045 -1.968 0.237", "H 0.899 -1.141 1.243", "H -0.891 -2.545 -1.793", "H 0.410 -3.347 -1.590", "H -1.039 -0.761 1.451", "H -2.406 -0.031 0.906", "H -0.564 2.131 3.181", "H -1.487 0.826 1.962"], "saddle 2": ["Ge -1.592 -0.533 -1.486", "O -1.715 -1.572 1.725", "F -0.629 0.355 -2.771", "O 0.423 2.368 0.504", "O 0.557 -0.046 1.771", "O 2.333 -0.620 -0.223", "O 1.504 1.367 -1.550", "H -1.948 0.588 -0.512", "H -2.768 -1.107 -2.279", "H -0.586 -1.562 -0.977", "H -2.123 -1.712 2.594", "H 0.773 1.051 -2.141", "H -1.524 -2.465 1.397", "H -0.499 2.637 0.361", "H 0.378 1.540 1.050", "H 0.902 -0.051 2.677", "H -0.261 -0.605 1.791", "H 1.713 -0.534 0.547", "H 2.131 -1.478 -0.628", "H 1.895 0.513 -1.091", "H 1.036 1.865 -0.760"], "the products' complex": ["Ge -1.827 -1.588 0.132", "O 0.688 1.926 0.104", "F -2.809 -0.053 0.188", "O 0.499 0.490 -2.014", "O -1.596 2.146 1.251", "O 1.892 -1.564 -0.785", "O 2.170 0.216 1.315", "H -0.601 -1.251 0.982", "H -1.549 -1.770 -1.361", "H -2.772 -2.626 0.742", "H 1.261 1.293 0.676", "H -0.226 2.036 0.561", "H -0.405 0.201 -2.216", "H 0.961 -0.318 -1.682", "H 0.542 1.411 -0.775", "H -2.068 2.959 1.009", "H -2.137 1.410 0.892", "H 1.366 -2.355 -0.586", "H 2.700 -1.897 -1.209", "H 1.786 -0.153 2.126", "H 2.125 -0.511 0.648"]}, "run_times": ["search by a learned potential (OrbMol-v2) plus a model of solvation, 2 runs (15 to 21 atoms): 392 to 907 s each on 16 vCPUs (AMD EPYC).", "convergence of saddles, with the descents to their ends, by B3LYP-D4 in C-PCM water, in PySCF, 5 runs (21 atoms): 172 to 1,967 s each on 8 vCPUs (AMD EPYC, Intel Xeon).", "relaxation of the lowest candidates by B3LYP-D4 in C-PCM water, in PySCF, 5 runs (21 atoms): 33 to 313 s each on 8 vCPUs (AMD EPYC, Intel Xeon).", "vibrations by B3LYP-D4 in C-PCM water, in PySCF, 6 runs (21 atoms): 236 to 376 s each on 16 vCPUs (AMD EPYC).", "def2-TZVPD single points in PySCF, in four functionals in SMD water, and in ωB97M-V also in C-PCM and a vacuum, 13 runs (2 to 21 atoms): 11 to 410 s each on 4 vCPUs (AMD EPYC, Intel Xeon).", "search by a learned potential (OrbMol-v2) plus a model of solvation, 4 runs (2 to 6 atoms): 10 to 14 s each on 4 vCPUs (AMD EPYC).", "relaxation of the lowest candidates by B3LYP-D4 in C-PCM water, in PySCF, 5 runs (2 to 15 atoms): 12 to 165 s each on 4 vCPUs (AMD EPYC, Intel Xeon).", "vibrations by B3LYP-D4 in C-PCM water, in PySCF, 5 runs (2 to 15 atoms): 7 to 311 s each on 4 vCPUs (AMD EPYC)."]}